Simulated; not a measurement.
{"formula": "KMnSnI5", "space_group": "C2/c", "property": "magnetic ground state among collinear orders", "method": {"name": "r²SCAN+U+rVV10 (U = 1.7 eV on Mn)", "program": "dft", "known_error": "On oxides and halides with a U in our tests, it told rightly whether a magnet has a net moment or is an antiferromagnet in 158 of 184, missed measured ordered moments by 0.3 μB on average, and gave an order to 10 of 11 that really have none. Its competing phases and elements may have used any of our builds. Put on one zero, their energies agreed within 0.13 meV per atom in nine of ten, but about one magnetic run in fifty ended in another state."}, "notes": ["The moments are spins alone, and a site's is that within a sphere whose radius is about 0.4 of its atom's shortest bond.", "The values with spin–orbit coupling rest on a further run, with no atom moved and the spins started along c. All the others leave it out.", "In our tests on five chlorides and bromides, the gap in r²SCAN with a U was up to 1.5 eV too narrow.", "With spin–orbit coupling a gap in r²SCAN+U+rVV10 is usually too narrow, so it needn't be nearer the real one than the gap without."], "caution": "Some of these results are doubtful; see the notes after them.", "values": {"magnetic_order": "antiferromagnetic", "kind_of_order_is_decided_in_this_method": true, "net_moment_μB_per_formula_unit": 0.0, "site_moments_μB": {"Mn": [4.51, -4.51]}, "with_spin_orbit": {"sizes_of_spin_moments_μB": {"Mn": 4.51}}, "without_it_on_the_same_k_points": {"sizes_of_spin_moments_μB": {"Mn": 4.51}}, "list_of_orders": [{"order": "spins opposed in half of the Mn–Mn pairs at 6.11 Å and none at 7.39 Å", "energy_meV_per_magnetic_atom": -2.0}, {"order": "spins opposed in none of the Mn–Mn pairs at 6.11 Å and all at 7.39 Å", "energy_meV_per_magnetic_atom": -2.0}, {"order": "the ground state's order (spins opposed in all of the Mn–Mn pairs at 6.11 Å and all at 7.39 Å)", "energy_meV_per_magnetic_atom": -1.9}, {"order": "spins opposed in half of the Mn–Mn pairs at 6.11 Å and half at 7.39 Å", "energy_meV_per_magnetic_atom": -1.3}, {"order": "parallel spins", "energy_meV_per_magnetic_atom": 0}]}, "structure": {"cell": {"a": 10.123, "b": 13.364, "c": 11.092, "beta": 113.36}, "sites": [["K", "4e", 0, 0.3591, 0.25], ["Mn", "4e", 0, 0.6828, 0.25], ["Sn", "4a", 0, 0, 0], ["I", "4e", 0, 0.099, 0.25], ["I", "8f", 0.1372, 0.209, 0.6283], ["I", "8f", 0.1774, 0.4332, 0.9532]], "relaxed_in": "r²SCAN+U+rVV10 (U = 1.7 eV on Mn)", "starting_structure": "a calculated one from the Alexandria database"}, "ground_state": {"method": "r²SCAN+U+rVV10", "program": "dft", "energy_above_hull_meV_per_atom": 58}, "notes_on_the_results": {"notes": ["By their coarse meshes of k-points, the list's energies can be several meV off.", "Spins are opposed in all of the Mn–Mn pairs at 6.11 Å and in all at 7.39 Å. The spins form alternating (001) layers, 5.1 Å apart. With its spins parallel, the net moment is 5.00 μB per formula unit, which counts the spin outside the spheres too.", "This is the lowest state found from nine collinear starts. The list's distances and energies, per Mn, are from rougher runs with fewer k-points, on the structure relaxed from parallel spins. With the full k-points, and relaxed only where that promised a gain, this state lies 1.9 meV per Mn below parallel spins. Relaxing this order promised next to no gain, so its structure is the one to which the parallel start relaxed. The order that is lowest in the list has no final run to set against this one, so the pattern of the opposed spins is in doubt. The list leaves out further states, from −1.3 up."]}}